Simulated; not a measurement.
{"formula": "MnPt6Cu", "space_group": "Fm-3m", "property": "relaxed structure and formation energy", "method": {"name": "r²SCAN", "program": "our DFT code", "known_error": "On magnetic metals in our tests, it missed measured formation enthalpies by 0.08 eV per atom and volumes by 2% on average. Its competing phases and elements may have used any of our builds. Put on one zero, their energies agreed within 0.13 meV per atom in nine of ten, but about one magnetic run in fifty ended in another state."}, "notes": ["A learned potential took the relaxation's first steps, and DFT finished it. No distortion of lower symmetry was looked for, except any that an order of spins or orbitals brings, so the crystal may be unstable against one.", "The values with spin–orbit coupling rest on a further run, with no atom moved and the spins started along c. All the others leave it out. In our tests on six compounds, our DFT code and VASP differed by 0.01 eV per atom on average in the coupling's effect on the formation energy.", "The hull is built from a list of measured and predicted phases of these elements, in the same method. Most of those were relaxed by a learned potential and then loosely by DFT, which in a few left the potential's cell as it was.", "In our tests the cohesive energies of 22 transition metals missed by 0.4 eV per atom on average, and a compound carries its elements' errors in proportion.", "The states at the Fermi level are averaged over about 0.1 eV.", "The formation energy is relative to antiferromagnetic δ-Mn (lower in r²SCAN than its usual form), fcc Pt and fcc Cu.", "The relaxed crystal is itself among the listed phases, one from the Materials Project.", "A non-collinear magnetic order, of which none was calculated, may be lower.", "r²SCAN can give a metal moments that are too large, or that the real one lacks, and can choose the wrong order."], "values": {"formation_energy_eV_per_atom": -0.313, "energy_above_hull_meV_per_atom": 15, "cohesive_energy_eV_per_atom": 5.46, "band_gap_eV": 0.0, "states_at_fermi_level_per_eV_per_atom": 0.83, "unenhanced_sommerfeld_coefficient_mJ_per_K2_per_mol_of_atoms": 1.96, "density_g_per_cm3": 18.2, "volume_Å3_per_atom": 14.7, "magnetic_order": "antiferromagnetic", "kind_of_order_is_decided_in_this_method": true, "net_moment_μB_per_formula_unit": 0.0, "formation_energy_with_spin_orbit_eV_per_atom": -0.291, "band_gap_with_spin_orbit_eV": 0.0, "states_at_fermi_level_with_spin_orbit_per_eV_per_atom": 0.85, "dimensions_of_bonding": 3, "is_polar": false, "nearest_neighbours_Å": {"Mn–Pt": 2.75, "Pt–Cu": 2.75}, "neighbours": {"Mn": "12 Pt at 2.75 Å [cuboctahedron]", "Pt": "2 Mn at 2.75 Å, 8 Pt at 2.75 Å and 2 Cu at 2.75 Å [cuboctahedron]", "Cu": "12 Pt at 2.75 Å [cuboctahedron]"}, "shortest_distances_of_other_pairs_Å": {"Mn–Cu": 3.89}, "lowest_mixture_of_other_formulas": [{"formula": "Pt3Cu", "space_group": "Cmmm", "share_of_atoms": 0.5, "formation_energy_eV_per_atom": -0.141, "structure_is_from": "Alexandria"}, {"formula": "MnPt3", "space_group": "Pm-3m", "share_of_atoms": 0.5, "formation_energy_eV_per_atom": -0.515, "structure_is_from": "the Materials Project"}], "energy_above_that_mixture_meV_per_atom": 15}, "structure": {"cell": {"a": 7.778}, "sites": [["Mn", "4a", 0, 0, 0], ["Pt", "24d", 0, 0.25, 0.25], ["Cu", "4b", 0.5, 0.5, 0.5]], "relaxed_in": "r²SCAN", "before_relaxation": {"source": "a calculated one from the Materials Project", "space_group": "Fm-3m", "cell": {"a": 7.838}, "sites": [["Mn", "4a", 0, 0, 0], ["Pt", "24d", 0, 0.25, 0.25], ["Cu", "4b", 0.5, 0.5, 0.5]]}}, "notes_on_the_results": {"notes": ["Another structure of this formula, one from Alexandria in space group P4/mmm, lies 14 meV per atom below the crystal. That structure has a formation energy of −0.326 eV per atom and 14.7 Å³ per atom, and is listed with 8 atoms in its primitive cell. On its own mesh of k-points, that structure's gap is zero in r²SCAN."]}, "run_times": {"relaxation_and_ground_state": ["Our DFT code, r²SCAN single point, 5 runs (8 atoms, spin-polarised): from 4 s (5×5×5 k-mesh) to 16 s (9×9×9 k-mesh) on 4 vCPUs, summing to 46 s.", "Our DFT code, r²SCAN single point, 4 runs (16 atoms, spin-polarised): from 7 s (216 k-points, light settings) to 16 s (256 k-points, light settings) on 16 vCPUs, summing to 45 s.", "Our DFT code, r²SCAN relaxation (8 atoms, 7×7×7 k-mesh, spin-polarised, 4 steps): 7 s on 4 vCPUs (AMD EPYC 9R45).", "Our DFT code, r²SCAN single point with band energies (16 atoms, 392 k-points, bands at 100 k-points, spin-polarised): 4 s on one H100 GPU.", "Our DFT code, r²SCAN single point with density of states (16 atoms, 72 k-points, 576-point k-mesh for the density of states, spin-polarised): 40 s on 16 vCPUs (Intel Xeon).", "Our DFT code, r²SCAN+SOC single point with density of states (16 atoms, 72 k-points, 576-point k-mesh for the density of states): 20 s on one H100 GPU.", "Together these used 26 vCPU-minutes and 24 s of an H100."]}}